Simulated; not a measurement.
{"formula": "Na2AmCl6", "space_group": "P4_2/mnm", "property": "electric field gradients and quadrupole couplings", "method": {"name": "r²SCAN+rVV10", "program": "dft", "known_error": "In our tests on 74 crystals, none a known magnet or with a U, 83 quadrupole couplings lay typically 10% from the measured ones, but small ones can be far off, and in four salts with nearly degenerate d orbitals Fe's Mössbauer splittings were mostly 1.6 to 3 times too large."}, "notes": ["The gradients are for atoms at rest. Vzz is the tensor's principal value of largest size. A coupling is the size of eQVzz/h, for the isotope's tabulated quadrupole moment Q (Stone, IAEA, INDC(NDS)-0833, 2021). A site's number counts its element's sites in the structure's order.", "Spin–orbit coupling is left out, which can move the gradients at and beside Am. In our tests it moved some heavy elements' by next to nothing, and Bi's in Bi₂Se₃ by over half.", "The gradients are those of the magnetic state, whose order, uneven filling of the orbitals or slight distortion can give a site a gradient or an asymmetry that the structure's symmetry forbids. Where it makes a site's atoms differ, the largest is given. An NQR line leaves out the hyperfine field of that order, which would split it.", "The remaining notes are on the crystal's structure and ground state.", "Nearly all the compounds of Am from which the hull is built are copies of like elements' compounds, so a missing competing phase is likelier than usual.", "A partly filled 5f shell has several states in r²SCAN, and a calculation can end in one that is up to 0.1 eV per atom above the lowest, with another gap and another ranking of the magnetic orders. In our tests against measurement, r²SCAN bound trivalent americium too weakly, by about 0.8 eV for each Am atom, and tetravalent by 0.4. So it can make americium divalent where it really isn't.", "r²SCAN puts the filled 5f levels of americium too high and the empty ones too low, so the real gap may be much wider than r²SCAN's, as it was by 1.5 to 2 eV in our tests of three dioxides.", "With spin–orbit coupling a gap in r²SCAN+rVV10 is usually too narrow, so it needn't be nearer the real one than the gap without.", "r²SCAN+rVV10 can choose the wrong magnetic order, or give one to a crystal that really has none."], "caution": "Some of these results are doubtful; see the notes after them.", "structure": {"cell": {"a": 6.281, "c": 12.454}, "sites": [["Na", "4e", 0, 0, 0.3332], ["Am", "2a", 0, 0, 0], ["Cl", "4f", 0.2912, 0.2912, 0], ["Cl", "8j", 0.3083, 0.3083, 0.3406]], "relaxed_in": "r²SCAN+rVV10", "starting_structure": "a guess, made by putting other elements into another crystal's structure, with its cell estimated from like compounds, by learned potentials and a fit to DFT's volumes"}, "values": {"sites": {"Na": {"Vzz_1e21_V_per_m2": 0.138, "asymmetry": 0.37, "isotope": "23Na", "quadrupole_coupling_size_MHz": 0.348, "highest_NQR_line_MHz": 0.178}, "Am": {"Vzz_1e21_V_per_m2": null}, "Cl1": {"Vzz_1e21_V_per_m2": 9.87, "asymmetry": 0.16, "Vzz_axis": "at right angles to c (towards a neighbouring Am)", "isotope": "35Cl", "quadrupole_coupling_size_MHz": 19.5, "highest_NQR_line_MHz": 9.79}, "Cl2": {"Vzz_1e21_V_per_m2": 6.59, "asymmetry": 0.21, "Vzz_axis": "at 16° to its shortest bond (to Am)", "isotope": "35Cl", "quadrupole_coupling_size_MHz": 13.0, "highest_NQR_line_MHz": 6.56}}}, "ground_state": {"method": "r²SCAN+rVV10", "program": "dft", "energy_above_hull_meV_per_atom": 37, "magnetic_order": "antiferromagnetic"}, "notes_on_the_results": {"notes": ["In 10²¹ V/m², Vzz comes out as −23.1 (asymmetry 0.89) at Am. That isn't given as a value, since the f shell may be partly filled, and this calculation can't be relied on for which of its orbitals are filled.", "By Löwdin's projections, Cl1's p orbital along the axis of Vzz holds 1.69 electrons, and the two across it 1.87 each on average; Cl2's p orbital along the axis of Vzz holds 1.74 electrons, and the two across it 1.86 each on average. These counts move charge from anions to cations, so they compare only between sites with like neighbours, and to about 0.03 electron. In our tests an imbalance of under 0.2 electron followed the gradient poorly.", "Where the asymmetry is near 1, Vzz's sign and axis say little.", "The remaining notes are on the crystal's structure and ground state.", "The ground state's moments on americium are the spins alone, without the orbital moments that spin–orbit coupling brings. The real moments on americium, and their order, may be quite different, or they may vanish.", "The ground state's band edges weren't searched for again with spin–orbit coupling, so its gap with that may be too wide."]}, "run_times": {"this_property": ["r²SCAN+rVV10 single point with electric field gradients (36 atoms, 54 k-points, spin-polarised): 2.3 min on 16 vCPUs (Intel Xeon).", "r²SCAN+rVV10 single point (36 atoms, 54 k-points, spin-polarised): 4.2 min on 16 vCPUs (Intel Xeon).", "Together these used 1.7 vCPU-hours."]}}